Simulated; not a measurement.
{"formula": "Nb2Ni2Zn", "space_group": "P4/mbm", "property": "relaxed structure and formation energy", "method": {"name": "r²SCAN", "program": "dft", "known_error": "On alloys and other crystals with few anions or none in our tests, it missed measured formation enthalpies by 0.05 eV per atom and volumes by 1.5% on average. Its competing phases and elements may have used any of our builds. Put on one zero, their energies agreed within 0.13 meV per atom in nine of ten, but about one magnetic run in fifty ended in another state."}, "notes": ["A learned potential took the relaxation's first steps, and DFT finished it. No distortion of lower symmetry was looked for, except any that an order of spins or orbitals brings, so the crystal may be unstable against one.", "The hull is built from a list of measured and predicted phases of these elements, in the same method. Most of those were relaxed by a learned potential and then loosely by DFT, which in a few left the potential's cell as it was.", "In our tests the cohesive energies of 22 transition metals missed by 0.4 eV per atom on average, and a compound carries its elements' errors in proportion.", "The states at the Fermi level are averaged over about 0.1 eV.", "The formation energy is relative to bcc Nb, ferromagnetic fcc Ni and hcp Zn.", "Our list of phases has no other structure of this formula, so none was compared."], "structure": {"cell": {"a": 6.732, "c": 3.17}, "sites": [["Nb", "4g", 0.1765, 0.6765, 0], ["Ni", "4h", 0.3747, 0.8747, 0.5], ["Zn", "2b", 0, 0, 0.5]], "relaxed_in": "r²SCAN", "before_relaxation": {"source": "a calculated one from the Alexandria database", "space_group": "P4/mbm", "cell": {"a": 6.834, "c": 3.171}, "sites": [["Nb", "4g", 0.1755, 0.6755, 0], ["Ni", "4h", 0.3755, 0.8755, 0.5], ["Zn", "2b", 0, 0, 0.5]]}}, "values": {"formation_energy_eV_per_atom": -0.16, "energy_above_hull_meV_per_atom": 75, "cohesive_energy_eV_per_atom": 4.89, "band_gap_eV": 0.0, "states_at_fermi_level_per_eV_per_atom": 0.8, "unenhanced_sommerfeld_coefficient_mJ_per_K2_per_mol_of_atoms": 1.88, "density_g_per_cm3": 8.52, "volume_Å3_per_atom": 14.37, "magnetic_order": "none", "dimensions_of_bonding": 3, "is_polar": false, "nearest_neighbours_Å": {"Ni–Ni": 2.39, "Nb–Ni": 2.46, "Ni–Zn": 2.66}, "neighbours": {"Nb": "6 Ni (2 at 2.46 and 4 at 2.60 Å), 4 Zn at 2.94 Å and 2 Nb at 3.17 Å", "Ni": "1 Ni at 2.39 Å, 6 Nb (2 at 2.46 and 4 at 2.60 Å) and 2 Zn at 2.66 Å", "Zn": "4 Ni at 2.66 Å, 8 Nb at 2.94 Å and 2 Zn at 3.17 Å"}, "lowest_mixture_of_other_formulas": [{"formula": "Nb7Ni6", "space_group": "R-3m", "share_of_atoms": 0.433, "formation_energy_eV_per_atom": -0.21, "structure_is_from": "the Materials Project"}, {"formula": "NbZn2", "space_group": "P6_3/mmc", "share_of_atoms": 0.3, "formation_energy_eV_per_atom": -0.232, "structure_is_from": "the Materials Project"}, {"formula": "NbNi3", "space_group": "Pmmn", "share_of_atoms": 0.267, "formation_energy_eV_per_atom": -0.281, "structure_is_from": "the Materials Project"}], "energy_above_that_mixture_meV_per_atom": 75}, "notes_on_the_results": {"notes": ["No lower state came from starting with parallel or opposed spins."]}, "run_times": {"relaxation_and_ground_state": ["The learned potential PET-OMat, first guess at the structure, which DFT may not use (10 atoms): 10 s on 4 vCPUs (AMD EPYC).", "r²SCAN single point, 16 runs: from 10 s to 52 s (both of those: 10 atoms, 216 k-points, spin-polarised, light settings) on 4 vCPUs, summing to 6.0 min.", "r²SCAN single point (20 atoms, 108 k-points, spin-polarised, light settings): 14 s on 16 vCPUs (AMD EPYC).", "r²SCAN relaxation (10 atoms, 252 k-points, 6 steps): 19 s on 4 vCPUs (AMD EPYC).", "r²SCAN single point with band energies (10 atoms, 300 k-points, bands at 168 k-points): 8 s on 16 vCPUs (AMD EPYC).", "Together these used 32 vCPU-minutes."]}}